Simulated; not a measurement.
{"formula": "VMoB", "space_group": "Pnma", "property": "electric field gradients and quadrupole couplings", "method": {"name": "r²SCAN", "program": "dft", "known_error": "In our tests on 74 crystals, 83 quadrupole couplings of various elements lay typically 10% from the measured ones, and within 25% four times in five, though small ones can be far off."}, "notes": ["The gradients are for atoms at rest. Vzz is the tensor's principal value of largest size. A coupling is the size of eQVzz/h, for the isotope's tabulated quadrupole moment Q (Stone, IAEA, INDC(NDS)-0833, 2021)."], "caution": "Some of these results are doubtful; see the notes after them.", "values": {"sites": {"V": {"Vzz_1e21_V_per_m2": -0.91, "asymmetry": 0.29, "isotope": "51V", "quadrupole_coupling_size_MHz": 1.15, "highest_NQR_line_MHz": 0.244}, "Mo": {"Vzz_1e21_V_per_m2": 2.4, "asymmetry": 0.74, "isotope": "95Mo", "quadrupole_coupling_size_MHz": 1.28, "highest_NQR_line_MHz": 0.353}, "B": {"Vzz_1e21_V_per_m2": -0.4, "asymmetry": 0.44, "Vzz_axis": "at 50° to its shortest bond (to V)", "isotope": "11B", "quadrupole_coupling_size_MHz": 0.393, "highest_NQR_line_MHz": 0.203}}}, "structure": {"cell": {"a": 5.912, "b": 3.105, "c": 7.326}, "sites": [["V", "4c", 0.1415, 0.25, 0.0584], ["Mo", "4c", 0.0324, 0.25, 0.674], ["B", "4c", 0.262, 0.25, 0.3574]], "relaxed_in": "r²SCAN", "starting_structure": "a calculated one from the Alexandria database"}, "ground_state": {"method": "r²SCAN", "program": "dft", "energy_above_hull_meV_per_atom": 51, "magnetic_order": "none"}, "notes_on_the_results": {"notes": ["By Löwdin's projections, B's p orbital along the axis of Vzz holds 0.96 electrons, and the two across it 0.91 each on average. These counts move charge from anions to cations, so they compare only between sites with like neighbours, and to about 0.03 electron. In our tests an imbalance of under 0.2 electron followed the gradient poorly.", "At V and Mo, a coarser mesh of k-points may change the gradient by up to a quarter, or by 0.04 × 10²¹ V/m² where it is small."]}, "run_times": {"this_property": ["r²SCAN single point with electric field gradients (12 atoms, 1,428 k-points): 11 s on 16 vCPUs (AMD EPYC).", "r²SCAN single point with electric field gradients (12 atoms, 660 k-points): 22 s on 4 vCPUs (AMD EPYC).", "r²SCAN single point (12 atoms, 660 k-points): 32 s on 4 vCPUs (AMD EPYC).", "Together these used 6.5 vCPU-minutes."]}}